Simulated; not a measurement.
{"title": "Solution and diffusion of C in amorphous Ta₅₀C₂₅N₂₅", "host": "amorphous Ta₅₀C₂₅N₂₅", "guest": "C", "method": "Plane-wave PAW DFT in VASP 6.6.1, as means over periodic cells of 100 to 120 atoms that learned potentials quenched. The learned potential PET-MAD-S 1.6 mapped the guest's sites and hops. r²SCAN chose among them, and relaxed the lowest site and the highest saddle. PBEsol and RPBE are single points on those structures, scaled to their own volumes of the host, and may themselves prefer others. The searches, relaxations and vibrations used 400 eV, the k-point (¼, ¼, ¼), Gaussian smearing of 0.15 eV and, for most elements, cheaper PAW files. The final single points used 500 eV, a shifted 2×2×2 mesh and smearing of 0.1 eV, extrapolated to none, with the files C_GW_new, N_GW_new, Ta_pv. Atoms were moved without spin. r²SCAN's final run was repeated from starting moments for the glass alone, and for another structure if that or a rough test of its own gained over 0.01 eV. The lower counts, and the other methods have no spin. r²SCAN favours moments, so a few μB in a cell needn't mean that the real glass is magnetic. The potential's own forces on the glass alone were subtracted from it, and we added weak springs against the glass's rearrangements, which it puts too low. Sites and tops were ranked by DFT's single points, less the potential's estimate of their further relaxation, and it also chose the steps of DFT's relaxations. The highest saddle was converged on DFT's forces, has a negative curvature along its mode, and was relaxed to both sides. The energies of the other sites and tops are r²SCAN's single points at structures that the potential relaxed, and so are too high, and can lie over the converged saddle. The chain's neighbours and jumps are all the potential's, and its sample of places is spread evenly over the potential's ranking.", "lab_check": "This sort of case hasn't been checked against measurements. For H in metallic glasses, the same calculation mostly gave barriers that were too high, by 30 to 80%, and too low a D.", "known_errors": "Six cells with H, O or F were repeated in r²SCAN in four ways: on a 3×3×3 mesh, at 600 eV with more exact PAW files, relaxed on the final settings, and in a second program (our DFT code). The activation energy of diffusion moved by at most 0.08 eV or 6%, and the solution energy by at most 0.03 eV or 14% for H, and 0.11 eV or 3% for O and F. The search can err by more. A harder map, from another seed, changed neither energy in three cells with H. In six with O or F it left the solution energy alone, and changed the activation energy by −7 to +3%, or once by −13% through a fall of the glass's own. In three with Cl it moved the solution energy by −0.9 to +0.2 eV (up to 70%), and the activation energy by −8 to +39%. Relaxing four more sites in DFT gave a lower total energy in 2 of 12 cells with O or F, by 8 and 24% of the activation energy, perhaps through falls of the glass's own. No other guest had these tests. They came before a further search, with the guest in each host atom's place, which a cell names if it had it. Between the cells of one glass, the activation energy of diffusion has a standard deviation of about 15%. The solution energy's is 0.06 eV for H in alloys and 0.2 eV in nitrides and carbides (of a typical 0.4 eV), 0.2 to 0.3 eV for N, O and F (about 10%), 0.3 to 0.4 eV for B, C and Cl (35 to 50%), and 0.2, 0.45 and 0.7 eV for He, S and Ar (about 20%). Br's is 0.7 eV, as large as its typical value. A smaller difference between two hosts may be chance.", "the_host": {"cells": "3 periodic cells with no surface, chosen from four or five for a low energy and no strong Bragg peak, though so small a cell can be partly ordered or demixed. Learned potentials quenched them from the melt (NEP89, under 1 GPa, at about 800 K/ps; PET-MAD-S 1.6 at about 400 K/ps), with springs to keep hot anions from pairing. The learned PET-MAD-S 1.6 annealed each briefly and kept whichever of 370 or more local disturbances, swaps of unlike atoms among them, lowered it, and r²SCAN relaxed it to about zero stress, in our DFT code, which also gave its density and modulus. Such a glass can still settle further, and a deposited film can be more porous, less pure or crystalline.", "atoms_in_a_cell": {"C": 28, "N": 28, "Ta": 56}, "density_g_cm3": 13.26, "rough_bulk_modulus_GPa": 240.0}, "definitions": "The guest is one added, neutral atom in a cell of fixed size. No atom is taken out, so a slow reaction with the film could end lower. Its solution energy is that of the lowest site found, over the glass and one atom's share of diamond, in the same method. The activation energy of permeation is that of the highest saddle on the lowest chain of hops found that repeats without end, in whichever direction is easiest, from the same zero, and can be negative. That of diffusion is the difference of the two. Both are for a dilute guest that has found the lowest site, with no pores, surfaces or other guests, and none of the three includes vibrations. A chain restores the glass once in each period, so any easier way that leaves it changed, as by trading places with its atoms, is missed. Sites at which the potential shows that the glass has had a fall of its own aren't used. Where DFT still finds that the glass's moves at the site or the saddle lower it without the guest, that energy counts from the lower glass. The guest's own damage can hide such a fall, and none is taken out of the total energies of the chain and the other places. Vibrations are the guest's own, harmonic, with the host held, and at the saddle the two highest count. All three can be real there, since the unstable mode also moves the host. A zero-point term is to be added to its energy. D can be off by several orders of magnitude, and by most when cold. It's the chain's mean squared jump times the quantum harmonic rate from the lowest site over the highest saddle, with no tunnelling, no other sites filled and no other saddles. Its mean over the cells is geometric. A partial volume comes from the rise in pressure and the host's rough bulk modulus, and so does the estimated change at a relaxed volume, which isn't included in any value. Neighbours are at most 15% farther than the nearest atom, or 28% once each distance is divided by the sum of the two covalent radii. atoms_near gives the x, y and z from the guest, in Å, of the atoms within 3.4 Å. Charges are Bader's.", "means_over_the_cells": {"solution_energy_eV": {"r²SCAN": -0.44, "PBEsol": -0.36, "RPBE": -0.28}, "activation_energy_of_permeation_eV": {"r²SCAN": 2.91, "PBEsol": 2.74, "RPBE": 2.71}, "activation_energy_of_diffusion_eV": {"r²SCAN": 3.34, "PBEsol": 3.1, "RPBE": 2.99}, "zero-point_terms_eV": {"r²SCAN": {"activation_energy_of_diffusion": -0.01}}, "log10_of_D_in_m²_per_s": {"25 °C": {"r²SCAN": -63.1, "PBEsol": -59.1, "RPBE": -57.2, "spread": 5.9}, "100 °C": {"r²SCAN": -51.8, "PBEsol": -48.6, "RPBE": -47.0, "spread": 4.7}, "400 °C": {"r²SCAN": -31.6, "PBEsol": -29.9, "RPBE": -29.0, "spread": 2.6}}}, "methods_agree_on_the_sign_of": {"solution_energy": true, "activation_energy_of_permeation": true}, "methods'_spread_as_a_%_of_the_activation_energy_of_diffusion": 11, "by_cell": {"cell 1": {"search": "On the potential, 220 starts, 100 shakes of the lower sites and 788 rough paths gave sites at 151 places over 1 Å apart, and 61 saddles. No saddles were found to join 15 of the paths that were refined, which count by their highest points. In its further search for the lowest site, 1429 starts had the guest in a host atom's place, and that atom in a hole beside it.", "solution_energy_eV": {"r²SCAN": -0.28, "PBEsol": -0.14, "RPBE": -0.09}, "activation_energy_of_permeation_eV": {"r²SCAN": 3.17, "PBEsol": 2.79, "RPBE": 2.94}, "activation_energy_of_diffusion_eV": {"r²SCAN": 3.46, "PBEsol": 2.92, "RPBE": 3.03}, "r²SCAN": {"lowest_site": {"neighbours_Å": "Ta 2.07, Ta 2.28, Ta 2.31, Ta 2.35, Ta 2.44", "charge_e": -1.72, "cell's_moment_μB": {"with_the_guest": 0.0, "glass_alone": 0.0}, "wavenumbers_per_cm": "402, 485, 635", "partial_volume_Å³": 0.7, "estimated_change_at_a_relaxed_volume_eV": 0.0, "host's_largest_move_Å": "N 3.62", "without_the_guest": "the glass relaxes to another state, at +0.78 eV on the searches' settings", "atoms_near": "Ta -1.25 -1.62 -0.25; Ta -1.53 0.91 1.44; Ta 1.08 -0.82 1.87; Ta 1.81 0.78 -1.28; Ta -1.20 1.10 -1.82; N 0.59 2.66 -1.11; N 0.26 0.10 -2.93; C -2.24 -0.77 -1.98; N 3.07 -0.50 -0.27; C -2.85 -0.78 1.03; C -0.60 -0.18 3.09; N 0.01 -2.90 -1.24; C -2.41 2.06 -0.22; Ta 2.12 -2.19 -0.97; N -0.49 2.71 1.97"}, "highest_saddle": {"neighbours_Å": "N 1.92, Ta 2.10, Ta 2.16, Ta 2.18, Ta 2.33", "charge_e": -1.07, "cell's_moment_μB": {"with_the_guest": 0.0, "glass_alone": 0.0}, "wavenumbers_per_cm": "372i, 512, 724", "partial_volume_Å³": 2.6, "estimated_change_at_a_relaxed_volume_eV": -0.02, "host's_largest_move_Å": "Ta 1.03", "without_the_guest": "the glass relaxes to another state, at +0.26 eV on the searches' settings", "atoms_near": "N 0.13 -1.19 -1.50; Ta 1.64 1.14 -0.65; Ta -1.69 -1.19 -0.64; Ta -1.20 1.76 -0.47; C 0.18 1.66 1.57; Ta -0.97 -0.05 2.12; N 2.56 -0.46 0.69; C -2.63 0.38 0.64; Ta 2.06 -1.84 -0.79; C -2.01 0.53 -2.09; C -1.84 -2.24 1.16; C 2.22 -0.13 -2.27; Ta 0.20 0.07 -3.21; C 0.66 3.19 -0.80; Ta 2.31 1.16 2.15"}, "total_energies_over_the_lowest_site's_on_the_searches'_settings_eV": {"an_even_sample_of_the_places": [["1 C, 5 Ta", 1.61], ["1 C, 6 Ta", 1.83], ["1 C, 4 Ta", 2.13], ["1 C, 3 Ta", 2.48], ["1 N, 5 Ta", 2.68], ["1 N, 4 Ta", 3.36], ["2 C, 3 Ta", 3.3], ["1 C, 5 Ta", 3.18], ["1 N, 5 Ta", 4.24], ["1 N, 4 Ta", 4.73]], "one_period_of_the_chain": [{"from": "1 C, 5 Ta", "site_eV": 1.85, "jump_Å": 1.7, "through": "1 N, 4 Ta", "converged_saddle_eV": 3.37}, {"from": "1 N, 4 Ta", "site_eV": 3.53, "jump_Å": 0.8, "through": "1 N, 4 Ta", "top_eV": 3.74}, {"from": "1 C, 1 N, 4 Ta", "site_eV": 3.01, "jump_Å": 1.0, "through": "1 C, 4 Ta", "top_eV": 3.4}, {"from": "1 C, 5 Ta", "site_eV": 1.76, "jump_Å": 1.6, "through": "1 C, 4 Ta", "top_eV": 2.5}, {"from": "1 C, 5 Ta", "site_eV": 1.36, "jump_Å": 2.8, "through": "1 C, 3 Ta", "top_eV": 1.77}, {"from": "5 Ta", "site_eV": 0.38, "jump_Å": 2.5, "saddle": "none on the potential"}, {"from": "1 C, 4 Ta", "site_eV": 1.94, "jump_Å": 0.7, "through": "1 C, 4 Ta", "top_eV": 1.91}, {"from": "1 C, 4 Ta", "site_eV": 1.92, "jump_Å": 1.9, "through": "1 C, 4 Ta", "top_eV": 3.48}, {"from": "2 C, 3 Ta", "site_eV": 2.7, "jump_Å": 1.8, "through": "1 C, 5 Ta", "top_eV": 2.9}, {"from": "1 C, 5 Ta", "site_eV": 1.8, "jump_Å": 0.7, "through": "1 C, 4 Ta", "top_eV": 1.94}]}}}, "cell 2": {"search": "On the potential, 220 starts, 100 shakes of the lower sites and 781 rough paths gave sites at 158 places over 1 Å apart, and 68 saddles. No saddles were found to join 23 of the paths that were refined, which count by their highest points. In its further search for the lowest site, 1419 starts had the guest in a host atom's place, and that atom in a hole beside it.", "solution_energy_eV": {"r²SCAN": -0.49, "PBEsol": -0.44, "RPBE": -0.37}, "activation_energy_of_permeation_eV": {"r²SCAN": 2.84, "PBEsol": 2.79, "RPBE": 2.66}, "activation_energy_of_diffusion_eV": {"r²SCAN": 3.33, "PBEsol": 3.23, "RPBE": 3.03}, "r²SCAN": {"lowest_site": {"neighbours_Å": "C 1.46, Ta 2.14, Ta 2.28, Ta 2.39, Ta 2.46, Ta 2.47, Ta 2.68", "charge_e": -1.29, "cell's_moment_μB": {"with_the_guest": 0.0, "glass_alone": 0.0}, "wavenumbers_per_cm": "412, 508, 873", "partial_volume_Å³": 3.7, "estimated_change_at_a_relaxed_volume_eV": 0.0, "host's_largest_move_Å": "C 0.19", "without_the_guest": "the glass relaxes back", "atoms_near": "C -1.40 -0.36 0.17; Ta 1.82 0.60 0.96; Ta -0.13 -1.55 1.67; Ta 0.71 -1.68 -1.54; Ta -1.20 1.37 1.65; Ta 0.81 1.89 -1.37; N -0.74 2.56 -0.04; Ta -1.99 1.28 -1.26; N 2.76 0.93 -0.85; C 1.79 -0.88 2.40; Ta -2.09 -2.03 -1.24; C -0.72 0.72 -3.04; N 0.78 1.95 2.54; C -1.69 -0.37 -2.82; N -1.15 -0.17 3.15"}, "highest_saddle": {"neighbours_Å": "C 1.48, Ta 2.05, Ta 2.08, Ta 2.15", "charge_e": -1.12, "cell's_moment_μB": {"with_the_guest": 0.0, "glass_alone": 0.0}, "wavenumbers_per_cm": "156, 705, 775", "partial_volume_Å³": 9.2, "estimated_change_at_a_relaxed_volume_eV": -0.04, "host's_largest_move_Å": "C 1.37", "without_the_guest": "the glass relaxes back", "atoms_near": "C -0.35 0.83 -1.18; Ta 1.58 -0.60 -1.17; Ta -2.07 0.04 -0.14; Ta 0.53 0.81 1.93; C -1.52 -0.18 2.23; Ta -0.72 2.82 0.05; C -1.91 -2.17 0.42; Ta -0.82 -2.48 -1.32; Ta -0.13 -2.48 1.76; C 1.30 -2.88 0.11; Ta -0.92 0.01 -3.12; N 1.10 -1.15 2.85; N -2.53 1.97 0.68; Ta 0.86 2.33 -2.16"}, "total_energies_over_the_lowest_site's_on_the_searches'_settings_eV": {"an_even_sample_of_the_places": [["5 Ta", 1.66], ["1 C, 5 Ta", 1.77], ["1 C, 4 Ta", 2.62], ["2 C, 5 Ta", 2.73], ["2 C, 4 Ta", 2.75], ["1 N, 6 Ta", 3.15], ["2 C, 1 N, 4 Ta", 3.68], ["1 N, 5 Ta", 4.47], ["1 C, 1 N, 4 Ta", 4.3], ["1 N, 3 Ta", 4.93]], "one_period_of_the_chain": [{"from": "1 C, 4 Ta", "site_eV": 3.52, "jump_Å": 2.4, "through": "1 C, 3 Ta", "converged_saddle_eV": 3.39}, {"from": "1 C, 5 Ta", "site_eV": 1.77, "jump_Å": 1.8, "through": "1 C, 3 Ta", "top_eV": 3.28}, {"from": "1 C, 5 Ta", "site_eV": 2.47, "jump_Å": 0.2, "through": "1 C, 5 Ta", "top_eV": 2.65}, {"from": "1 C, 5 Ta", "site_eV": 2.75, "jump_Å": 1.9, "through": "1 C, 5 Ta", "top_eV": 2.76}, {"from": "1 C, 5 Ta", "site_eV": 2.11, "jump_Å": 2.0, "through": "1 C, 3 Ta", "top_eV": 2.61}, {"from": "1 C, 4 Ta", "site_eV": 2.63, "jump_Å": 1.6, "through": "1 C, 4 Ta", "top_eV": 3.15}, {"from": "1 C, 6 Ta", "site_eV": 2.53, "jump_Å": 1.4, "through": "1 C, 5 Ta", "top_eV": 2.77}, {"from": "4 Ta", "site_eV": 2.32, "jump_Å": 1.2, "through": "1 C, 4 Ta", "converged_saddle_eV": 3.36}, {"from": "1 C, 4 Ta", "site_eV": 3.53, "jump_Å": 0.8, "through": "1 C, 5 Ta", "top_eV": 3.59}, {"from": "2 C, 4 Ta", "site_eV": 3.37, "jump_Å": 0.9, "through": "2 C, 3 Ta", "top_eV": 3.48}, {"from": "2 C, 4 Ta", "site_eV": 3.38, "jump_Å": 1.0, "through": "2 C, 4 Ta", "top_eV": 3.36}, {"from": "2 C, 3 Ta", "site_eV": 2.94, "jump_Å": 1.8, "through": "1 C, 3 Ta", "top_eV": 3.56}, {"from": "1 C, 4 Ta", "site_eV": 2.13, "jump_Å": 1.0, "saddle": "none on the potential"}, {"from": "2 C, 3 Ta", "site_eV": 2.77, "jump_Å": 0.9, "through": "1 C, 3 Ta", "top_eV": 2.85}, {"from": "1 C, 4 Ta", "site_eV": 1.47, "jump_Å": 0.7, "through": "1 C, 4 Ta", "top_eV": 2.19}, {"from": "1 C, 4 Ta", "site_eV": 2.11, "jump_Å": 0.7, "through": "1 C, 5 Ta", "top_eV": 2.14}, {"from": "1 C, 5 Ta", "site_eV": 2.13, "jump_Å": 0.9, "through": "1 C, 3 Ta", "top_eV": 2.69}, {"from": "1 C, 3 Ta", "site_eV": 2.45, "jump_Å": 1.8, "through": "3 Ta", "top_eV": 3.12}, {"from": "4 Ta", "site_eV": 2.0, "jump_Å": 2.0, "through": "1 C, 5 Ta", "top_eV": 2.63}, {"from": "1 C, 5 Ta", "site_eV": 1.78, "jump_Å": 1.5, "saddle": "none on the potential"}]}}}, "cell 3": {"search": "On the potential, 220 starts, 100 shakes of the lower sites and 799 rough paths gave sites at 150 places over 1 Å apart, and 64 saddles. No saddles were found to join 16 of the paths that were refined, which count by their highest points. In its further search for the lowest site, 1454 starts had the guest in a host atom's place, and that atom in a hole beside it.", "solution_energy_eV": {"r²SCAN": -0.54, "PBEsol": -0.49, "RPBE": -0.37}, "activation_energy_of_permeation_eV": {"r²SCAN": 2.7, "PBEsol": 2.66, "RPBE": 2.54}, "activation_energy_of_diffusion_eV": {"r²SCAN": 3.24, "PBEsol": 3.15, "RPBE": 2.91}, "r²SCAN": {"lowest_site": {"neighbours_Å": "Ta 2.21, Ta 2.22, Ta 2.30, Ta 2.30, Ta 2.31, Ta 2.35", "charge_e": -1.82, "cell's_moment_μB": {"with_the_guest": 0.0, "glass_alone": 0.0}, "wavenumbers_per_cm": "503, 578, 611", "partial_volume_Å³": 0.3, "estimated_change_at_a_relaxed_volume_eV": 0.0, "host's_largest_move_Å": "C 0.37", "without_the_guest": "the glass relaxes back", "atoms_near": "Ta -1.58 0.90 -1.26; Ta 1.81 -0.89 0.92; Ta -0.59 1.56 1.58; Ta 1.28 1.62 -1.01; Ta -0.84 -1.80 1.17; Ta 0.80 -1.40 -1.71; C 0.25 0.64 -2.61; N -1.81 -0.07 2.07; C -0.62 -2.84 -0.78; C 2.92 0.77 0.26; N 0.57 -1.38 2.65; C -0.70 -0.39 -2.99; N -2.14 2.36 0.39; C 0.88 3.02 0.68"}, "highest_saddle": {"neighbours_Å": "C 1.33, Ta 1.96, Ta 2.23, Ta 2.34", "charge_e": -1.21, "cell's_moment_μB": {"with_the_guest": 0.0, "glass_alone": 0.0}, "wavenumbers_per_cm": "74i, 486, 1210", "partial_volume_Å³": 10.6, "estimated_change_at_a_relaxed_volume_eV": -0.13, "host's_largest_move_Å": "Ta 0.69", "without_the_guest": "the glass relaxes back", "atoms_near": "C -0.65 -1.01 -0.57; Ta 1.42 1.31 0.33; Ta -0.97 -1.22 1.59; Ta 0.55 -0.30 -2.26; Ta -2.27 0.31 -1.19; C 2.11 1.09 -1.66; N 1.52 1.31 2.40; Ta 2.08 -0.60 2.37; Ta -1.22 -2.51 -1.71"}, "total_energies_over_the_lowest_site's_on_the_searches'_settings_eV": {"an_even_sample_of_the_places": [["1 C, 4 Ta", 1.11], ["3 Ta", 1.68], ["1 C, 6 Ta", 2.2], ["4 Ta", 2.72], ["1 N, 4 Ta", 3.38], ["1 C, 4 Ta", 3.12], ["1 C, 1 N, 4 Ta", 3.52], ["1 C, 4 Ta", 4.0], ["1 C, 4 Ta", 4.57], ["1 C, 1 N, 5 Ta", 4.81]], "one_period_of_the_chain": [{"from": "1 C, 5 Ta", "site_eV": 1.39, "jump_Å": 3.2, "through": "1 C, 3 Ta", "converged_saddle_eV": 3.33}, {"from": "1 C, 5 Ta", "site_eV": 2.29, "jump_Å": 1.4, "through": "1 C, 5 Ta", "rough_path's_top_eV": 2.14}, {"from": "1 C, 5 Ta", "site_eV": 1.79, "jump_Å": 2.1, "through": "1 C, 3 Ta", "rough_path's_top_eV": 2.24}, {"from": "6 Ta", "site_eV": 0.66, "jump_Å": 0.0, "through": "6 Ta", "top_eV": 0.82}, {"from": "6 Ta", "site_eV": 0.46, "jump_Å": 2.0, "through": "1 C, 3 Ta", "top_eV": 2.53}, {"from": "1 C, 4 Ta", "site_eV": 1.52, "jump_Å": 1.2, "through": "1 C, 5 Ta", "top_eV": 2.71}, {"from": "1 C, 3 Ta", "site_eV": 2.54, "jump_Å": 0.7, "through": "1 C, 3 Ta", "top_eV": 2.72}, {"from": "1 C, 5 Ta", "site_eV": 2.3, "jump_Å": 0.1, "through": "1 C, 5 Ta", "top_eV": 2.77}, {"from": "1 C, 5 Ta", "site_eV": 2.73, "jump_Å": 0.7, "through": "1 C, 4 Ta", "top_eV": 2.96}, {"from": "1 C, 4 Ta", "site_eV": 2.88, "jump_Å": 2.0, "through": "1 C, 4 Ta", "rough_path's_top_eV": 3.28}, {"from": "2 C, 5 Ta", "site_eV": 1.84, "jump_Å": 0.8, "through": "1 C, 6 Ta", "top_eV": 2.26}, {"from": "1 C, 5 Ta", "site_eV": 2.12, "jump_Å": 0.3, "through": "1 C, 5 Ta", "top_eV": 2.43}, {"from": "1 C, 5 Ta", "site_eV": 2.32, "jump_Å": 0.5, "through": "1 C, 5 Ta", "top_eV": 2.93}, {"from": "1 C, 5 Ta", "site_eV": 2.87, "jump_Å": 2.3, "through": "1 C, 3 Ta", "top_eV": 3.24}, {"from": "1 C, 5 Ta", "site_eV": 0.81, "jump_Å": 2.3, "through": "1 C, 3 Ta", "rough_path's_top_eV": 2.76}]}}}}, "doubts": ["The chain is one on which the added C atom itself travels. Trading places with the host's own C wasn't searched, and may be easier.", "Some of these results are doubtful; see the notes after them."], "notes_on_the_results": {"doubts": ["In cell 1, at the lowest site one of the host's N atoms has moved 3.6 Å, to another place. The search can miss lower sites of that sort, and the way to this one wasn't calculated.", "In cell 2, DFT didn't join one of the chain's converged saddles to both sites of its hop, so that hop may have a higher one."]}, "run_times": ["r²SCAN relaxation of the glass alone, in VASP, 3 runs (112 atoms): 256 to 296 s each on 16 vCPUs (AMD EPYC, Intel Xeon).", "a map of the guest's sites and hops on the learned potential PET-MAD-S 1.6, 3 runs (113 atoms): 5,341 to 5,574 s each on 32 vCPUs (AMD EPYC, Intel Xeon).", "r²SCAN single points, relaxations and vibrations at the guest's sites, in VASP, 6 runs (113 atoms): 536 to 1,792 s each on 32 vCPUs (AMD EPYC, Intel Xeon).", "final r²SCAN single point without spin, in VASP, 10 runs (112 to 113 atoms): 585 to 1,744 s each on 32 vCPUs (AMD EPYC, Intel Xeon).", "final r²SCAN single point with spin, in VASP, 3 runs (112 atoms): 1,582 to 1,816 s each on 32 vCPUs (AMD EPYC, Intel Xeon).", "r²SCAN single points with and without spin, in VASP, 7 runs (113 atoms): 410 to 497 s each on 16 vCPUs (AMD EPYC, Intel Xeon).", "final PBEsol single point without spin, in VASP, 10 runs (112 to 113 atoms): 266 to 439 s each on 32 vCPUs (AMD EPYC, Intel Xeon).", "final RPBE single point without spin, in VASP, 10 runs (112 to 113 atoms): 317 to 412 s each on 32 vCPUs (AMD EPYC, Intel Xeon).", "r²SCAN relaxation of the glass with its guest taken out, in VASP, 10 runs (112 atoms): 287 to 1,082 s each on 16 vCPUs (AMD EPYC, Intel Xeon).", "r²SCAN single points, saddles and vibrations along the guest's chains of hops, in VASP, 3 runs (113 atoms): 4,087 to 14,181 s each on 32 vCPUs (AMD EPYC, Intel Xeon).", "the guest in the host's atoms' places, on the learned potential PET-MAD-S 1.6, 3 runs (113 atoms): 1,254 to 1,938 s each on 32 vCPUs (AMD EPYC, Intel Xeon).", "r²SCAN single points of the guest's gas or crystal, in VASP (2 atoms): 66 s on 16 vCPUs (AMD EPYC).", "PBEsol single points of the guest's gas or crystal, in VASP (2 atoms): 42 s on 16 vCPUs (AMD EPYC).", "RPBE single points of the guest's gas or crystal, in VASP (2 atoms): 51 s on 16 vCPUs (AMD EPYC)."]}